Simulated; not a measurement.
{"formula": "Li5BiS4", "space_group": "Immm", "property": "Bader charges", "method": {"name": "r²SCAN, with Bader's analysis of the density", "program": "our DFT code", "known_error": "In our tests on over 100 crystals, our DFT code's and VASP's mean charges of an element differed by 0.01 e in the median, and by about 0.3 e at most, in perchlorates, where our DFT code's match a calculation with all the electrons."}, "notes": ["Sites are numbered by element in the order of the structure's list, and are given only where an element's atoms differ by 0.05 e or more.", "A Bader charge is not an oxidation state: in a salt it's usually smaller, and in an alloy it also counts how the atoms share the space.", "Our own script averages the atoms' charges, and gives any maximum of the density on a bond between two like atoms of a non-metal or metalloid to those atoms.", "The values leave out spin–orbit coupling.", "The remaining notes are on the crystal's structure and ground state.", "Without spin–orbit coupling, the gap in r²SCAN of a compound of Pb, Bi or Po can be far wider than the real one, as it is in PbTe and Bi₂Te₃.", "With spin–orbit coupling a gap in r²SCAN is usually too narrow, so it needn't be nearer the real one than the gap without."], "caution": "The crystal's structure or ground state is in some doubt; see the notes after the results.", "values": {"mean_charges_e": {"Li": 0.89, "Bi": 1.34, "S": -1.45}, "charges_of_unlike_sites_e": {"S1": -1.34, "S2": -1.55}, "mean_basin_volumes_Å3": {"Li": 3.9, "Bi": 21.0, "S": 37.7}}, "structure": {"cell": {"a": 3.937, "b": 7.223, "c": 13.436}, "sites": [["Li", "2a", 0, 0, 0], ["Li", "8l", 0, 0.2099, 0.3214], ["Bi", "2d", 0.5, 0, 0.5], ["S", "4h", 0, 0.2732, 0.5], ["S", "4j", 0.5, 0, 0.2865]], "relaxed_in": "r²SCAN", "starting_structure": "a calculated one from the Materials Project"}, "ground_state": {"method": "r²SCAN", "program": "our DFT code", "energy_above_hull_meV_per_atom": 53, "magnetic_order": "none"}, "notes_on_the_results": {"notes": ["The remaining notes are on the crystal's structure and ground state.", "Learned potentials relaxed some other structures of this formula and put them higher, and DFT didn't calculate them, so one may still be lower."]}, "run_times": {"this_property": ["Our DFT code, r²SCAN single point with Bader charges (10 atoms, 225 k-points): 15 s on 4 vCPUs (Intel Xeon)."]}}